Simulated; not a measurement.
{"step": "SiHBr2* → SiHBr* + Br*", "face": "Mo₅Si₃(110)", "about": "Part of a network of reactions for the thermal atomic layer deposition of Mo5Si3 on itself. The slab was cut from the crystal at rev-vdW-DF2's lattice (a = 9.661, c = 4.905 Å), and is 6.8 Å thick, with its lowest 39% of atoms held and Si outermost. In rev-vdW-DF2 it had the lowest surface energy of 18 endings of 3 low-index faces that aren't polar, each in its smallest cell, at chemical potentials midway between those of the film's equilibria with its two neighbouring solids. In rev-vdW-DF2's tests of this slab with Cl, CO and an adatom, a finer k-mesh than the energies' moved an energy of adsorption by up to 0.01 eV (0.7%), a wider cell (where the site was the same) by 0.010 eV (0.5%), and more held layers by 0.11 eV (5.8%), where the percentages are of those energies' mean size.", "method": "Plane-wave PAW DFT in our DFT code. rev-vdW-DF2 made the structures and vibrations, from starts that learned potentials proposed, and r²SCAN+rVV10, optB88-vdW and RPBE are single points on those structures. optB88-vdW is close kin to rev-vdW-DF2, so their agreement shows little, and RPBE has no dispersion, so it binds large fragments too weakly. A star marks what is adsorbed. Each fragment is alone in its cell on a clean face, where a film that grows is crowded and rough. Energies are electronic, with no zero-point energy unless they say so. The slab is Mo30Si24, with its lowest 21 atoms held, in a cell of 1.01 nm² by 22.5 Å, with a dipole correction. Its k-mesh is 2×2 shifted for structures and 3×3 for energies, which are extrapolated from a Gaussian smearing of 0.2 eV. Each energy had a search for lower electronic states. rev-vdW-DF2's also tested for a magnet, and the other methods have spin only where it found one. Wavenumbers are with the slab held still, so by the reduced mass the stretch of a bond to one of its atoms is too low, by up to about half where that atom is much the lighter. Reactants and products are each at their lowest found, and apart, from runs that aren't among those timed here. Atoms count as bonded within 1.22 times the sum of their covalent radii plus 0.1 Å, and hollows of different stacking aren't told apart.", "search": "The learned potential PET-MAD began 18 scans and 40 guesses with the bonds half made, and refined the lowest, which it also tried at 24 other places. Another learned potential climbed from 32 copies of the lowest tops. DFT tried 2 of the lowest paths, and a lower one may exist. Moves between sites and conformers are taken to be faster than the step. One calculator jumped between all these structures, which is the likely cause of any warning on its trajectory's energy.", "known_errors": ["Against 15 barriers of small molecules on Ru, Rh, Ir and NiAl, derived from measurements (three are those of functionals that match molecular beams, one of them RPBE), the mean absolute error was 0.41 eV (46% of the mean size) in rev-vdW-DF2, 0.50 (55%) in r²SCAN+rVV10, 0.35 (39%) in optB88-vdW and 0.16 (18%) in RPBE. On average rev-vdW-DF2 put the 7 from the gas 0.56 eV (77%) too low, the 5 splittings on the surface 0.29 eV (31%) too low and the 3 recombinations 0.28 eV (22%) too high. In rev-vdW-DF2, 29 differences between them of over 0.2 eV (0.87 on average) were 58% off, and 86% had the right sign. So rev-vdW-DF2 missed our pass mark (0.2 eV and 25%, with differences under 50% off and 85% right in sign). RPBE met it. Trends between faces are barely tested. No measured case had a halogen, a precursor or a large ligand, or was on Mo or a silicide.", "A random 162 steps were searched again on PET-MAD alone, about three times as hard and from another seed. In rev-vdW-DF2 its top was over 0.1 eV lower (about 14% of a typical barrier) in 24, and that much higher in 11. Only 10 of the lower ones were converged saddles that lead to the products, and those were at most 0.5 eV lower.", "As a test of the program alone, VASP made r²SCAN+rVV10 single points on the same structures for 1099 steps of smaller fragments without spin. Its barriers differed from our DFT code's by a mean 0.004 eV (0.6% of their mean size), and by at most 0.03."], "outcome": "The top is a saddle that was converged on DFT's forces, with a negative curvature along its mode. DFT relaxations from its two sides gave the structures before and after it. Those could stop at 0.05 eV/Å, so either may be a shelf and no true minimum.", "top_above_the_reactants_eV": {"rev-vdW-DF2": 0.78, "r²SCAN+rVV10": 0.86, "optB88-vdW": 0.81, "RPBE": 0.86, "range": "0.08 eV, 10% of their mean size (0.08 eV without RPBE)"}, "reaction_energy_eV": {"rev-vdW-DF2": -0.38, "r²SCAN+rVV10": -0.37, "optB88-vdW": -0.4, "RPBE": -0.26, "range": "0.14 eV, 40% of their mean size (0.03 eV without RPBE)", "signs": "agree"}, "rates": {"about": "By transition-state theory, at kT/h over the highest in free energy of the top and the two sides, with no tunnelling, diffusion or count of equivalent paths. Where two fragments meet, a constant is per site, and is to be multiplied by both coverages. The adsorbate's atoms vibrate harmonically on a rigid slab, with imaginary modes and those under 50 cm⁻¹ raised to that, which understates the entropy of what is loosely bound.", "°C": [200, 300, 400], "forward": {"rev-vdW-DF2_zero_point_change_to_the_top_eV": -0.03, "rev-vdW-DF2_prefactor_over_the_top_at_300_°C_per_s": "4.8e+12", "log10_rate_constant_per_s": {"rev-vdW-DF2": [4.6, 6.1, 7.1], "r²SCAN+rVV10": [3.7, 5.3, 6.4], "optB88-vdW": [4.3, 5.8, 6.8], "RPBE": [3.8, 5.3, 6.5], "range": [0.9, 0.8, 0.7], "range_without_RPBE": [0.9, 0.8, 0.7]}}, "backward": {"rev-vdW-DF2_zero_point_change_to_the_top_eV": -0.01, "rev-vdW-DF2_prefactor_over_the_top_at_300_°C_per_s": "3.9e+12", "log10_rate_constant_per_s": {"rev-vdW-DF2": [0.3, 2.5, 4.0], "r²SCAN+rVV10": [-0.4, 1.9, 3.5], "optB88-vdW": [-0.2, 2.0, 3.6], "RPBE": [0.8, 2.9, 4.3], "range": [1.2, 1.0, 0.8], "range_without_RPBE": [0.7, 0.6, 0.5]}}}, "in_rev-vdW-DF2": {"apart": {"SiHBr2*": "Si to 2 Mo; H to 1 Mo", "Br*": "Br to 2 Mo", "SiHBr*": "Si to 2 Mo"}, "along_the_path": {"before": {"eV_against_the_top_on_the_structures_mesh": -0.74, "parting_Si2–Br4_Å": 2.27, "bonded": "Si to 2 Mo; H to 1 Mo"}, "top": {"eV_against_the_top_on_the_structures_mesh": 0.0, "parting_Si2–Br4_Å": 2.75, "bonded": "Si to 2 Mo and 1 Si; H to 1 Mo; Br to 1 Mo and 1 Si"}, "after": {"eV_against_the_top_on_the_structures_mesh": -0.91, "parting_Si2–Br4_Å": 4.26, "bonded": "Si to 2 Mo and 1 Si; H to 1 Mo; Br to 2 Mo"}}, "at_the_top": {"bonds_to_the_slab_Å": {"Si2–Mo(s)": [2.39, 2.65], "Si2–Si(s)": [2.84], "H3–Mo(s)": [1.85], "Br4–Si(s)": [2.88], "Br4–Mo(s)": [3.12]}, "own_bonds_Å": {"Br1–Si2": 2.24, "Si2–H3": 1.64, "Si2–Br4": 2.75}, "bader_charge_e": -0.49, "bader_charges_e": {"Br1": -0.61, "Si2": 1.17, "H3": -0.56, "Br4": -0.49}, "work_function_eV": {"clean": 4.92, "with_it": 4.96}, "d_band_centre_of_the_bonded_atoms_when_clean_eV": -0.32, "largest_move_of_a_slab_atom_Å": 0.23, "wavenumbers_cm-1": "92i 38 47 52 91 115 167 259 425 471 1383 1412", "structure_Å": "Br1 0.00 0.00 3.31; Si2 -0.41 0.32 1.13; H3 -1.41 -0.98 0.98; Br4 -2.46 2.09 1.60; Si(s) -1.88 1.27 -1.10; Mo(s) 0.82 0.69 -0.88; Mo(s) -1.09 -1.37 -0.80; Mo(s) -2.76 3.88 -0.94"}}, "run_times": ["a search for a fragment's poses with the learned potential PET-MAD (58 atoms): 415 s on 16 vCPUs (Intel Xeon).", "a search for a step's saddles with the learned potential PET-MAD (58 atoms): 1,065 s on 16 vCPUs (Intel Xeon).", "rev-vdW-DF2 search for a saddle and its ends in our DFT code, with the learned potential PET-MAD choosing the steps, 2 runs (58 atoms): 242 to 319 s each on 16 vCPUs (AMD EPYC, Intel Xeon).", "rev-vdW-DF2 relaxation of a slab in our DFT code (54 atoms): 20 s on 16 vCPUs (AMD EPYC).", "rev-vdW-DF2 single point on a slab in our DFT code, with a search for lower electronic states, 3 runs (54 to 58 atoms): 14 to 191 s each on 16 vCPUs (AMD EPYC, Intel Xeon).", "r²SCAN+rVV10 single point on a slab in our DFT code, with a search for lower electronic states, 2 runs (54 to 58 atoms): 105 to 122 s each on 16 vCPUs (Intel Xeon).", "optB88-vdW single point on a slab in our DFT code, with a search for lower electronic states, 2 runs (54 to 58 atoms): 19 to 27 s each on 16 vCPUs (AMD EPYC).", "RPBE single point on a slab in our DFT code, with a search for lower electronic states, 2 runs (54 to 58 atoms): 16 to 43 s each on 16 vCPUs (AMD EPYC, Intel Xeon).", "searches for saddles and their ends with a learned potential, and not DFT (58 atoms): 21 s on one shared H100.", "rev-vdW-DF2 force constants of an adsorbate by finite differences in our DFT code (58 atoms): 209 s on 16 vCPUs (Intel Xeon)."]}